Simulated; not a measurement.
{"film": "amorphous In–Ga oxide (In:Ga = 1:1)", "defect": "one added H", "series": "Added H atoms in amorphous In–Ga oxide (In:Ga = 1:1), from site to site", "method": "Plane-wave PAW DFT in our DFT code, at the one k-point (¼, ¼, ¼) and at the film's own fixed lattice. r²SCAN found the structures, with the middle of a smooth cutoff at 330 eV in the searches and then at 540 eV. HSE06, DD-PBE0 and HISS are single points at those structures, at 510 eV. DD-PBE0 has 1/ε∞ = 0.275 of exact exchange, by the film's calculated ε∞, and HISS is a double range-separated hybrid. An even number of electrons was relaxed without spin, and then tested for a lower magnetic state in r²SCAN, but in the hybrids only at saddles with a narrow gap. \"HSE06, relaxed\" is no single point, but has each structure converged again in HSE06. At each charge DFT relaxed starting structures about the site, and for a full shell that stayed there a learned potential proposed more. The lowest form at the site was taken, which needn't be the lowest in the cell. Where hops were searched, it then settled, step by step, into any lower minimum that it reaches with its electrons kept, either over less than 0.2 eV or, if that minimum is no hop away, by a way no higher than its lowest hop. Values are for the settled form unless they say otherwise. H was searched throughout one sphere, of radius 3.5 Å about an O, so its forms lie at different places. At +1 it's a hydroxyl. At −1 it was searched as H⁻ on metal, and separately as a hydroxyl beside two electrons that metals trap within 4.2 Å of the H, and a level takes the lower of those in each method unless it says otherwise. That second search mostly began by drawing two metals together as the O between them made way. It had no learned potential, hops or settling, so how fast its form arises is unknown, and charge 0 wasn't started from it. A formation energy has the Fermi level at the conduction edge, counts O from ½O₂ and H from ½H₂ at rest, and has Kumagai and Oba's correction for a charge's images. A level (q/q′) is the Fermi level at which those charges tie. Levels are counted from the same method's conduction edge in the perfect cell, with its atoms at rest, so a negative one is in the gap and a positive one in the band. That edge is at Γ, from a 2×2×2 mesh. Electrons that spread over more than a quarter of the atoms are the band's, and give no value. Atoms' shares and charges, lengths and harmonic wavenumbers are r²SCAN's. A free energy adds the ideal gas and three modes for each atom that comes or goes, and no other change in the film's vibrations or edges. To see whether the glass itself had relaxed, each full shell's form was undone, with any missing O put back in the best of up to 25 holes. A form one hop away wasn't, and may include such a gain. It's the end of one of the lowest few hops, and others may end lower. In, Ga and Zn count as bonded to O within 2.65, 2.35 and 2.5 Å, and to H within 2.45, 2.2 and 2.25. A bond to O is broken or made if it passes that by 0.15 Å on both sides. Coordinates are in Å from the O, the vacant site, the H or the middle of two H.", "film's_making": "The film is modelled by 8 cubic, periodic and stoichiometric cells of 180 atoms, with no surface and no hydrogen of their own. A learned potential cooled each from a melt, at 10 K/ps from 1,900 to 700 K, at no pressure. r²SCAN relaxed the cells to zero pressure, though a cube keeps a shear stress of about 1 GPa, and aged them: it put a vacancy (neutral, and +2) or a proton at each O, or a hydride beside each metal atom, relaxed, undid that and relaxed again, and kept any form that was over 0.04 eV lower with no O–O or metal–metal bond. A wider search can still find lower ones. A sputtered or ALD film isn't made so, and its structure may differ.", "known_errors": "At 34 sites r²SCAN's search was repeated with twice the effort and another seed. Of their 60 forms, 49 kept their energy within 0.05 eV. Seven came out lower, by up to 0.4 eV (about 30% of r²SCAN's gap), and four higher, by up to 0.75. Forms in five compositions were relaxed again in cells eight times as large, in r²SCAN at the lower cutoff and with no new search. Some bare vacancies then gave their electrons to the band, and fell by 0.4 to 1.5 eV (30% of r²SCAN's gap or more), so the small cell can hold forms that a film wouldn't. They were all three neutral ones whose filled level lay within 0.3 eV of the conduction edge, three of 13 from there to 0.7, and seven of nine at +1 within 0.6, but none of 13 deeper forms. With electrons kept at the defect, 39 levels moved by 0.05 eV (root mean square; 4% of that gap), and 81 formation energies by 0.06, but 20 others, in which more than five atoms move over 0.5 Å, by 0.18 (15%). At the same structures, 16 r²SCAN levels differed in VASP by 0.04 eV, and 40 formation energies by 0.07 (root mean squares; 3 and 5% of the gap). From each method's conduction edge, 29 levels lay on average 0.57 eV higher in r²SCAN than in the RPA with G₀W₀'s edge, and 0.40 higher in HSE06 (19 and 14% of G₀W₀'s gap). DD-PBE0's and HISS's differed from the RPA's by 2 and 5% of it (root mean squares), though their gaps are 17% wider. Those tests were made before the hydroxyl was searched at −1. With about twice the starts its energy stayed within 0.05 eV at 17 of 24 sites, fell at six, by up to 0.3 eV (about 25% of r²SCAN's gap), and rose at one, by 0.4. A site then also starts from the whole cell's other minima, which lowered about one in eight, by a median of 0.3 eV and up to 1.2. Others may be missed by as much. In cells eight times as large, 20 forms with two electrons trapped beside one H were relaxed again too. Five of the nine whose filled level lay over r²SCAN's conduction edge or within 0.3 eV of it gave them to the band, but none of 11 deeper ones. With their electrons kept, their levels moved by 0.05 eV (root mean square; 3% of r²SCAN's gap). With the hydroxyl, 13 r²SCAN levels differed in VASP by 0.02 eV (2% of the gap), and 11 lay on average 0.57 eV over the RPA's, HSE06's 0.36 over, DD-PBE0's 0.04 under and HISS's 0.06 over (19, 12, 1 and 2% of G₀W₀'s gap). The correction for images puts its whole charge at the H, which by a model of two point charges lowers its level by about 0.02 eV.", "lab_check": "We found no measured thermodynamic level or formation energy of this defect in an amorphous film, so those and their trends with composition are unchecked. r²SCAN and HSE06 make H a shallow donor in crystalline ZnO, In₂O₃ and β-Ga₂O₃, as H or muonium is observed to be, while DD-PBE0 and HISS put its (+1/−1) level 0.3 eV under β-Ga₂O₃'s conduction edge. In dense amorphous InGaZnO₄ each method makes the lowest H⁺ stabler than the lowest H⁻ up to the conduction edge, in all eight cells, and in HSE06 no neutral atom was stable at any of 58 sites, as measured carriers and muons imply. A hydroxyl beside two trapped electrons, which was searched after that check, is stabler than the cell's lowest H⁺ at the edge in one of them in DD-PBE0 and HISS, and in none in r²SCAN or HSE06. With no bar set, H⁻'s filled level there (at the 50 or so sites where it stood out from the valence band) was on average 27% shallower in HSE06 than a measured state that grows with H but may be OH's, and 3 to 6% deeper in HISS and DD-PBE0. Five of hydrogen's harmonic wavenumbers in crystalline ZnO and In₂O₃ were 5.3% from measured ones in r²SCAN (root mean square, with the stretches' anharmonicity taken out), which just misses our bar of 5%. HSE06's gap of amorphous InGaZnO₄ is 21% under measured ones, and DD-PBE0's and HISS's are 8 to 9% over.", "cell": {"atoms": "In36 Ga36 O108", "side_Å": 13.21, "film's_density_g/cm³": 6.02}, "site": "cell 5, site 122, an O that was chosen at random, apart from its cell's others", "cell's_gap_eV": {"r²SCAN": 1.53, "HSE06": 2.55, "DD-PBE0": 3.49, "HISS": 3.51, "HSE06, relaxed": 2.64}, "calculated_static_permittivity_in_the_correction": 12.9, "charges": [{"charge": "+1", "starting_structures": "59, of which 9 went to another place or bonding", "hydrogen_is": "a hydroxyl", "hydrogen": [{"nearest_O_Å": 0.975, "next_O_Å": 2.02, "between_those_O_Å": 2.89, "nearest_O's_metals": "Ga at 2.10 Å (5 O), In at 2.19 Å (6 O), In at 2.28 Å (6 O)", "Bader_charge_e": 0.6}], "from_the_chosen_site_Å": 3.07, "film's_change": {"furthest_move": "In by 0.54 Å", "move_over_0.5_Å": "1 In and 1 O", "bonds_broken": "1 In–O", "bonds_made": "2 In–O"}, "atoms_within_3.5_Å_xyz": "H 0.00 0.00 0.00; O -0.96 -0.16 -0.04; O 1.51 1.16 0.66; O 0.47 0.88 -2.16; O 1.92 -1.24 -1.09; In -1.50 1.32 -1.55; Ga -1.63 -1.78 -1.19; In -1.81 0.34 2.02; In 2.40 0.83 -1.21; Ga 0.43 2.68 0.92; O -1.00 -1.49 2.39; Ga 1.91 0.45 2.28; O -0.13 1.71 2.48; O -0.94 2.90 -0.27; O -0.36 -3.02 -0.36; In 1.59 -2.61 0.48; O 2.82 -1.09 1.48; O -2.43 -0.52 -2.33; O -2.99 -1.71 0.09", "H's_wavenumbers_cm⁻¹": [3560, 913, 864], "formation_energy_eV": {"r²SCAN": -1.26, "HSE06": -1.13, "DD-PBE0": -0.74, "HISS": -0.81, "HSE06, relaxed": -1.1}, "of_which_the_images'_correction_in_r²SCAN_eV": 0.1, "to_add_for_a_free_energy_eV": {"for its H, against 0.05 bar of H₂": {"100 °C": 0.45}}}, {"charge": "0", "searched_without": "any start from the hydroxyl beside trapped electrons, which with one electron may be a form too, and the lowest", "starting_structures": "2, of which 2 gave electrons to the conduction band", "no_form": "r²SCAN found none here, and the hybrids weren't tried."}, {"charge": "−1", "searched_as": "H⁻ on metal", "starting_structures": "45, of which 3 went to another place or bonding and 13 gave electrons to the conduction band", "hydrogen_is": "H on metal", "hydrogen": [{"nearest_O_Å": 2.28, "its_metals": "Ga at 1.55 Å (4 O), Ga at 1.73 Å (5 O)", "Bader_charge_e": -0.44}], "from_the_chosen_site_Å": 2.74, "film's_change": {"furthest_move": "Ga by 0.97 Å", "move_over_0.5_Å": "1 Ga", "bonds_broken": "1 Ga–O"}, "atoms_within_3.5_Å_xyz": "H 0.00 0.00 0.00; Ga 1.54 -0.11 -0.05; Ga -1.18 -0.19 1.25; O -1.29 -1.87 0.09; O -2.10 1.00 0.01; O 1.13 2.18 0.10; O 1.70 -2.03 -0.02; O -0.48 1.30 2.30; O 2.04 0.22 -1.82; O -0.51 1.26 -2.40; O 0.06 -1.61 2.30; Ga 0.19 -2.81 0.70; In -0.81 2.74 0.87; O 2.65 0.16 1.37; In 1.25 2.29 -1.97; In 0.45 -0.43 -3.26; Ga -1.88 -2.27 -1.60", "H's_wavenumbers_cm⁻¹": [2140, 943, 794], "highest_filled_Kohn–Sham_level_with_over_8%_on_H,_where_near_or_over_the_valence_edge_eV": {"r²SCAN": -1.22, "HSE06": -2.15, "DD-PBE0": -3.07, "HISS": -3.04, "HSE06, relaxed": -2.21}, "formation_energy_eV": {"r²SCAN": 1.39, "HSE06": 1.34, "DD-PBE0": 0.95, "HISS": 1.08, "HSE06, relaxed": 1.29}, "of_which_the_images'_correction_in_r²SCAN_eV": 0.1, "to_add_for_a_free_energy_eV": {"for its H, against 0.05 bar of H₂": {"100 °C": 0.36, "250 °C": 0.48}}}, {"charge": "−1", "searched_as": "a hydroxyl beside two trapped electrons", "starting_structures": "97, of which 60 gave electrons to the conduction band, 8 went to another place or bonding and 1 trapped their charge elsewhere in the film", "hydrogen_is": "a hydroxyl", "hydrogen": [{"nearest_O_Å": 0.97, "next_O_Å": 2.28, "between_those_O_Å": 2.83, "nearest_O's_metals": "In at 2.16 Å (6 O), In at 2.19 Å (6 O), In at 2.40 Å (4 O)", "Bader_charge_e": 0.57}], "trapped_electrons": {"of_the_highest_filled_level": "In with 4 O has 22% (and gains 0.62 e), In with 4 O has 18% (and gains 0.51 e)", "closest_of_those_metals": "In–In at 2.80 Å, against 3.60 in the perfect film"}, "from_the_chosen_site_Å": 2.34, "film's_change": {"furthest_move": "O by 3.53 Å", "move_over_0.5_Å": "4 O, 3 In and 1 Ga", "bonds_broken": "7 In–O", "bonds_made": "6 In–O and 5 Ga–O"}, "atoms_within_3.5_Å_xyz": "H 0.00 0.00 0.00; O -0.69 0.11 0.68; O 1.74 -1.36 0.59; O -0.50 1.68 -1.70; O 0.31 -1.10 -2.20; In 0.53 -0.29 2.42; In -1.40 2.11 0.12; In -2.01 -1.69 -0.21; In 2.24 -0.79 -1.41; O 1.93 1.08 1.84; O -2.43 -0.11 -1.53; Ga -1.04 0.13 -2.76; Ga 2.38 2.29 0.51; O 0.47 3.34 0.70; O 3.37 0.77 -0.34", "H's_wavenumbers_cm⁻¹": [3683, 826, 762], "trapped_electrons'_Kohn–Sham_level_eV": {"r²SCAN": -1.09, "HSE06": -1.77, "DD-PBE0": -2.63, "HISS": -2.41, "HSE06, relaxed": -1.86}, "formation_energy_eV": {"r²SCAN": 0.75, "HSE06": 0.58, "DD-PBE0": 0.21, "HISS": 0.51, "HSE06, relaxed": 0.56}, "of_which_the_images'_correction_in_r²SCAN_eV": 0.01, "relaxed_at_+1,_in_r²SCAN_at_the_lower_cutoff": {"over_the_form_given_at_+1_eV": 3.07, "film's_furthest_atom_from_its_first_place_Å": 3.5}}], "level_(+1/−1)_from_the_conduction_edge_eV": {"r²SCAN": 1.0, "HSE06": 0.85, "DD-PBE0": 0.48, "HISS": 0.66, "HSE06, relaxed": 0.83}, "that_level_with_each_form_at_−1_eV": {"searched as H⁻ on metal": {"r²SCAN": 1.32, "HSE06": 1.23, "DD-PBE0": 0.85, "HISS": 0.94, "HSE06, relaxed": 1.19}, "searched as a hydroxyl beside two trapped electrons": {"r²SCAN": 1.0, "HSE06": 0.85, "DD-PBE0": 0.48, "HISS": 0.66, "HSE06, relaxed": 0.83}}, "stable_charge_at_the_conduction_edge,_before_any_hop": {"r²SCAN": "+1", "HSE06": "+1", "DD-PBE0": "+1", "HISS": "+1", "HSE06, relaxed": "+1"}, "those_methods_agree_on_it": true, "notes": ["In the second form at −1, the film doesn't go back once the defect is undone, but in r²SCAN stays 2.41 eV over where it began."], "note_on_the_runs": "A run of rough relaxations has up to four, with the time of all and the steps of the longest.", "run_times": ["rough r²SCAN relaxations of a search, in our DFT code, 32 runs (180 to 181 atoms): 52 to 1,041 s each on 8 vCPUs (AMD EPYC, Intel Xeon).", "relaxations with a learned potential, and not DFT, 2 runs (181 atoms): 7 to 9 s each on one shared H100.", "r²SCAN relaxation and single point, in our DFT code, 6 runs (180 to 181 atoms): 205 to 474 s each on 8 vCPUs (AMD EPYC, Intel Xeon).", "single points in HSE06, DD-PBE0, HISS, with the search for lower states, in our DFT code, 3 runs (180 to 181 atoms): 38 to 41 s each on one H200.", "HSE06 relaxation and single point, in our DFT code, 3 runs (180 to 181 atoms): 21 to 33 s each on one H200.", "r²SCAN force constants by finite differences, in our DFT code, 3 runs (181 atoms): 281 to 553 s each on 8 vCPUs (AMD EPYC).", "the molecule H₂ in each method, in our DFT code (2 atoms): 149 s on 8 vCPUs (AMD EPYC).", "rough r²SCAN relaxations of a search, in our DFT code, 27 runs (180 to 181 atoms): 143 to 2,361 s each on 4 vCPUs (AMD EPYC, Intel Xeon).", "single points in HSE06, DD-PBE0, HISS, with the search for lower states, in our DFT code (181 atoms): 1,260 s on 16 vCPUs (Intel Xeon).", "HSE06 relaxation and single point, in our DFT code (181 atoms): 780 s on 16 vCPUs (Intel Xeon).", "single points in r²SCAN, HSE06, DD-PBE0, HISS, with the search for lower states, in our DFT code (180 atoms): 144 s on one H200.", "single points in HSE06, with the search for lower states, in our DFT code (180 atoms): 40 s on one H200."]}